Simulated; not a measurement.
{"formula": "CaAg6F8", "space_group": "R-3", "property": "elastic stiffness", "method": {"name": "r²SCAN, from the stresses under strains of about 1% with the atoms relaxed, at 0 K", "program": "dft", "known_error": "In our tests of r²SCAN on semiconductors and insulators without moments, the bulk modulus was typically 6% from the measured one (167 crystals), and the shear modulus 4%, mostly too high (57)."}, "notes": ["The constants are the independent ones, in Voigt's notation, with x along a and y in the plane of a and b.", "The remaining notes are on the crystal's structure and ground state.", "r²SCAN puts Cu's and Ag's filled d levels too high, so such a compound's gap is typically 1 to 2 eV too narrow, and can close."], "values": {"bulk_modulus_GPa": null, "shear_modulus_GPa": null, "young_modulus_GPa": null, "poisson_ratio": null, "elastically_stable": false, "elastic_constants_GPa": {"C11": 84.3, "C12": 89.5, "C13": 56.0, "C33": 48.3, "C44": 8.3, "C14": 6.6, "C15": 6.6}, "density_g_per_cm3": 6.38}, "structure": {"cell": {"a": 9.761, "c": 7.941}, "sites": [["Ag", "18f", -0.006, 0.2221, 0.3642], ["Ca", "3a", 0, 0, 0], ["F", "6c", 0, 0, 0.3049], ["F", "18f", 0.0472, 0.8031, 0.1074]], "relaxed_in": "r²SCAN", "starting_structure": "a calculated one from the Alexandria database"}, "ground_state": {"method": "r²SCAN", "program": "dft", "energy_above_hull_meV_per_atom": 63, "magnetic_order": "none"}, "notes_on_the_results": {"notes": ["The crystal is mechanically unstable, and has no moduli: a strain in the proportions ε₄ = 0.4, ε₅ = −0.4, ε₆ = 1 lowers its energy."]}, "run_times": {"this_property": ["r²SCAN relaxation in a fixed cell for the elastic constants, 5 runs (15 atoms, 100 k-points): from 6 s (2 steps) to 25 s (5 steps) on 16 vCPUs (AMD EPYC), summing to 93 s."]}}